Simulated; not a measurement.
{"series": "N2O* → NO* + N* on Ir(111)", "what_changes": "the layer that covers the face", "about": "These values are gathered from the members' own records, and the series may have further members that aren't given here. A pair of members is compared in the methods that have both. The methods disagree on it if two put it in opposite orders, each by more than any stated margin, and it's otherwise too close to tell if one is within that margin. Signs are counted likewise. A percentage is null where the mean size is within the margin. Agreement between methods doesn't show that they're right.", "quantities": [{"quantity": "the top above the free molecule, in eV", "methods_and_checks": ["Plane-wave PAW DFT. rev-vdW-DF2 made the structures and vibrations, from starts that learned potentials proposed, and r²SCAN+rVV10, optB88-vdW and RPBE are single points on those structures. optB88-vdW is close kin to rev-vdW-DF2, so their agreement shows little. RPBE has no dispersion, so it binds large fragments too weakly, to the slab and to each other. A star marks what is adsorbed. Energies are electronic, with no zero-point energy unless they say so. PET-MAD ran with D3 dispersion. A covered cell keeps its whole layer, and no barrier to getting through that is counted. Against 15 barriers of small molecules on Ru, Rh, Ir and NiAl, derived from measurements (three are those of functionals that match molecular beams, one of them RPBE), the mean absolute error was 0.41 eV (46% of the mean size) in rev-vdW-DF2, 0.50 (55%) in r²SCAN+rVV10, 0.35 (39%) in optB88-vdW and 0.16 (18%) in RPBE. On average rev-vdW-DF2 put the 7 from the gas 0.56 eV (77%) too low, the 5 splittings on the surface 0.29 eV (31%) too low and the 3 recombinations 0.28 eV (22%) too high. In rev-vdW-DF2, 29 differences between them of over 0.2 eV (0.87 on average) were 58% off, and 86% had the right sign. So rev-vdW-DF2 missed our pass mark (0.2 eV and 25%, with differences under 50% off and 85% right in sign). RPBE met it. Trends between faces are barely tested. No measured case had a halogen, a precursor or a large ligand, or was on Mo or a silicide. That check is of clean faces. Among spectators only two values were checked, water's binding among O on Ru and CO's barrier to burning among O on Rh (with 0.44 of a layer, against the measured 0.5), and the mean absolute error was 0.18 eV (20% of the mean size) in rev-vdW-DF2, 0.33 (37%) in r²SCAN+rVV10, 0.18 (21%) in optB88-vdW and 0.27 (30%) in RPBE. These are too few for a pass."], "members": [{"member": "none", "rev-vdW-DF2": -0.25, "r²SCAN+rVV10": -0.36, "optB88-vdW": -0.22, "RPBE": 0.59}, {"member": "(Cp)*, 3 in the cell, or 1.9 a nm² (Cp is cyclopentadienyl, C5H5)", "note": "Its own record lists doubts. ", "r²SCAN+rVV10": -0.23, "optB88-vdW": -0.17, "RPBE": 0.53}, {"member": "(EtCp)*, 3 in the cell, or 1.9 a nm² (EtCp is ethylcyclopentadienyl, C7H9)", "note": "Its own record lists doubts.", "rev-vdW-DF2": -0.23, "r²SCAN+rVV10": -0.33, "optB88-vdW": -0.25, "RPBE": 0.9}, {"member": "(MeCp)*, 3 in the cell, or 1.9 a nm² (MeCp is methylcyclopentadienyl, C6H7)", "note": "Its own record lists doubts.", "rev-vdW-DF2": -0.22, "r²SCAN+rVV10": -0.29, "optB88-vdW": -0.26, "RPBE": 0.57}, {"member": "hfac*, 3 in the cell, or 1.9 a nm² (hfac is hexafluoroacetylacetonate, C5HO2F6)", "note": "On the lowest proposed path DFT found no saddle, and its start relaxed straight to the products. Its own record lists doubts.", "rev-vdW-DF2": -0.14, "r²SCAN+rVV10": -0.25, "optB88-vdW": -0.18, "RPBE": 0.77}, {"member": "Me-amd*, 4 in the cell, or 2.5 a nm² (Me-amd is N,N'-dimethylacetamidinate, C4H9N2)", "note": "Its own record lists doubts.", "rev-vdW-DF2": -0.38, "r²SCAN+rVV10": -0.57, "optB88-vdW": -0.37, "RPBE": 0.64}, {"member": "CH2CHCH2*, 3 in the cell, or 2.9 a nm²", "note": "Its own record lists doubts.", "rev-vdW-DF2": -0.22, "r²SCAN+rVV10": -0.45, "optB88-vdW": -0.15, "RPBE": 1.14}, {"member": "PF3*, 3 in the cell, or 2.9 a nm²", "note": "The N–N distance is already 1.87 Å in the minimum before this saddle, which is past what counts as a bond. Its own record lists doubts.", "rev-vdW-DF2": -0.17, "r²SCAN+rVV10": -0.28, "optB88-vdW": -0.2, "RPBE": 0.8}, {"member": "acac*, 5 in the cell, or 3.1 a nm² (acac is acetylacetonate, C5H7O2)", "note": "Its own record lists doubts. ", "r²SCAN+rVV10": -0.31, "optB88-vdW": 0.05, "RPBE": 1.53}, {"member": "CO*, 8 in the cell, or 7.8 a nm²", "note": "Its own record lists doubts. ", "rev-vdW-DF2": 0.41, "r²SCAN+rVV10": 0.26, "optB88-vdW": 0.4, "RPBE": 1.66}, {"member": "Cl*, 8 in the cell, or 7.8 a nm²", "note": "The N–N distance is already 2.04 Å in the minimum before this saddle, which is past what counts as a bond. Its own record lists doubts.", "r²SCAN+rVV10": 0.85, "optB88-vdW": 0.74, "RPBE": 1.76}, {"member": "O*, 10 in the cell, or 9.7 a nm²", "note": "Its own record lists doubts. ", "rev-vdW-DF2": 1.15, "r²SCAN+rVV10": 1.1, "optB88-vdW": 1.19, "RPBE": 1.95}]}]}